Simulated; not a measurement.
{"formula": "HgCdAsBr", "space_group": "Pmma", "property": "one free layer's structure and bands, and the energy to peel it off the crystal", "method": {"name": "r²SCAN+rVV10, with HSE06 for the gap that is marked so", "program": "dft", "known_error": "In our tests its exfoliation energies lay within the wide scatter of measurements for three crystals and 35% under the one measurement for a fourth, the gaps of 11 monolayers were on average a fifth narrower than tunnelling spectra give on a substrate (which itself narrows them), and the ionisation energies of three dichalcogenides were within 0.15 eV of the usual values on a substrate, so that with the narrow gaps their affinities came out 0.4 to 0.6 eV too large, while wide-gap BN's ionisation energy was 1.5 eV too small. Those tests were all without HSE06."}, "notes": ["X lies along the layer's a, and Y along its b.", "The layer's other figures leave out spin–orbit coupling.", "The layer was relaxed with about 14 Å of vacuum between its images, keeping its symmetry, and wasn't tested for distortions or unstable vibrations. Its cell is converged to about 0.3% by its stress, with any steps made between relaxations in fixed cells.", "The space group and the ground state are the bulk crystal's, as are the sizes of the errors in the later notes, though their warnings about the method hold for the layer too.", "The remaining notes are on the crystal's structure and ground state.", "The gap in r²SCAN+rVV10 is typically 20 to 30% too narrow, by our tests."], "caution": "Some of these results are doubtful; see the notes after them.", "values": {"exfoliation_energy_meV_per_Å2": 22.8, "exfoliation_energy_meV_per_atom": 73, "layer_band_gap_eV": 1.87, "layer_gap_is_direct": null, "layer_least_direct_gap_eV": 1.95, "layer_least_direct_gap_at": "Γ", "layer_band_gap_hse06_eV": 2.35, "layer_band_gap_with_spin_orbit_eV": 1.88, "layer_ionisation_energy_eV": 5.8, "layer_electron_affinity_eV": 3.93, "layer_magnetic_order": "none", "layer_thickness_between_outermost_nuclei_Å": 9.38, "layer_strain_when_freed_percent": {"least": -1.1, "greatest": -0.4}, "layer_spacing_in_the_crystal_Å": 9.44, "shortest_contact_between_layers_Å": 3.29}, "structure": {"free_layer": {"layer_group_in_its_standard_setting": "pmma", "cell": {"a": 4.667, "b": 10.881, "gamma": 90.0}, "columns": ["element", "x", "y", "height_Å"], "atoms": [["Hg", 0.0, 0.75, -2.452], ["Hg", 0.0, 0.0, 0.0], ["Hg", 0.0, 0.5, 0.0], ["Hg", 0.0, 0.25, 2.452], ["Cd", 0.5, 0.0802, -2.79], ["Cd", 0.5, 0.4198, -2.79], ["Cd", 0.5, 0.5803, 2.79], ["Cd", 0.5, 0.9197, 2.79], ["As", 0.0, 0.5215, -2.499], ["As", 0.0, 0.9785, -2.499], ["As", 0.0, 0.0215, 2.499], ["As", 0.0, 0.4785, 2.499], ["Br", 0.5, 0.25, -4.691], ["Br", 0.5, 0.25, -0.639], ["Br", 0.5, 0.75, 0.639], ["Br", 0.5, 0.75, 4.691]], "relaxed_in": "r²SCAN+rVV10"}, "bulk_crystal": {"cell": {"a": 10.923, "b": 4.72, "c": 9.442}, "sites": [["Hg", "2a", 0, 0, 0], ["Hg", "2e", 0.25, 0, 0.2679], ["Cd", "4j", 0.0747, 0.5, 0.7146], ["As", "4i", 0.0215, 0, 0.2652], ["Br", "2f", 0.25, 0.5, 0.5108], ["Br", "2f", 0.25, 0.5, 0.9325]], "relaxed_in": "r²SCAN+rVV10", "starting_structure": "a calculated one from the Materials Project"}}, "ground_state": {"method": "r²SCAN+rVV10", "program": "dft", "energy_above_hull_meV_per_atom": 27, "magnetic_order": "none"}, "notes_on_the_results": {"notes": ["The crystal's layers may have a better stacking, from which peeling would take more, but the search for it didn't settle.", "The layer's gap comes out indirect, with its valence top at a point 0.8 of the way from Γ to Y and its conduction bottom at Γ, but by under 0.1 eV, too little for the method to settle.", "In HSE06, by the DFT code, at the same positions and without spin–orbit coupling, the layer's gap is 2.35 eV, direct or nearly so. The crystal's gap in HSE06 is 2.01 eV.", "In the DFT code's r²SCAN+rVV10, the layer's gap is 1.88 eV with spin–orbit coupling and 1.87 eV without.", "The shortest contact between the crystal's layers is Hg–Br, which may be partly a chemical bond, unlike those in the van der Waals crystals of our tests."]}, "run_times": {"this_property": ["r²SCAN+rVV10 single point, 9 runs (16 atoms): from 15 s (45 k-points) to 38 s (15 k-points, cell with vacuum) on 4 vCPUs (AMD EPYC), summing to 3.6 min.", "r²SCAN+rVV10 single point, 6 runs (16 atoms, 45 k-points): 10 to 14 s each on 16 vCPUs (AMD EPYC), summing to 74 s.", "r²SCAN+rVV10 relaxation in a fixed cell, 4 runs (16 atoms, 15 k-points, cell with vacuum): from 17 s (5 steps) to 19 s (6 steps) on 16 vCPUs (AMD EPYC), summing to 71 s.", "r²SCAN+rVV10 single point with band energies, 6 runs (16 atoms, 15 k-points, cell with vacuum): from 17 s (bands at 14 k-points) to 35 s (bands at 41 k-points) on 16 vCPUs (AMD EPYC), summing to 2.5 min.", "HSE06 single point with band energies, 2 runs (16 atoms): 27 s (45 k-points, bands at 3 k-points) and 29 s (6 k-points, bands at 4 k-points, cell with vacuum) on 32 vCPUs (AMD EPYC).", "r²SCAN+rVV10+SOC single point with band energies (16 atoms, 8 k-points, bands at 14 k-points, cell with vacuum): 48 s on 16 vCPUs (AMD EPYC).", "Together these used 2.3 vCPU-hours."]}}